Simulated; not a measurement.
{"formula": "Sr2MgIn7", "space_group": "P-4m2", "property": "phonon-limited electrical resistivity", "method": {"name": "An attempt at harmonic phonons and their coupling to the electrons by linear response in r²SCAN, without spin–orbit coupling, and then at the Boltzmann equation, whose result our own script scales to the converged plasma energy", "program": "dft", "known_error": "In our tests, several metals that have been made had an imaginary phonon in PBEsol, and of the 48 that didn't, three had one in r²SCAN."}, "notes": ["The DFT code relaxed the crystal again in r²SCAN, where its volume is the same. Linear response gave its harmonic phonons and their coupling to the electrons, on a mesh that stands for a supercell 12 Å wide. The electrons' smearing of 0.4 eV, with which the phonons were calculated, can hide a weak charge-density wave. For the sums over the Fermi surface, the phonons and their coupling were interpolated onto a much denser mesh."], "caution": "Some of these results are doubtful; see the notes after them.", "values": {"resistivity_300K_microohm_cm": null}, "structure": {"cell": {"a": 4.797, "c": 12.38}, "sites": [["Sr", "2g", 0, 0.5, 0.2523], ["Mg", "1a", 0, 0, 0], ["In", "1b", 0.5, 0.5, 0], ["In", "1c", 0.5, 0.5, 0.5], ["In", "1d", 0, 0, 0.5], ["In", "2g", 0, 0.5, 0.6385], ["In", "2g", 0, 0.5, 0.8635]], "relaxed_in": "r²SCAN", "starting_structure": "a calculated one from the Alexandria database"}, "ground_state": {"method": "r²SCAN", "program": "dft", "energy_above_hull_meV_per_atom": 4, "magnetic_order": "none"}, "notes_on_the_results": {"notes": ["No value is given. In r²SCAN it has an imaginary harmonic phonon, of 1.6i meV at q = (0, 0, 0.5) in the reciprocal axes of the cell that is given, which is small enough to be an error of the meshes or the functional. Over the two modes of that frequency, In has 81% of the atoms' mean square displacement and Sr 17%. That displacement is 100% in the plane of a and b. Of the mean square motion between In and its nearest neighbours (In and Mg), 2% is along the bonds and the rest across them. There were 3 runs, in which the phonons' mesh, the k-points and the Fermi surface's mesh stood for supercells of the following widths. At 12, 37 and 99 Å, some phonons came out imaginary between the calculated wavevectors, and λ was 0.52. At 14, 29 and 115 Å, a calculated phonon was imaginary, at 1.9i meV. At 14, 43 and 115 Å, a calculated phonon was imaginary, at 1.6i meV. The last run that gave numbers is the one at 12, 37 and 99 Å.", "The run's numbers follow all the same. They may be far off.", "By the Boltzmann equation, phonons give a perfect crystal 35.4 μΩ cm at 300 K, as the inverse of its mean conductivity. It is 26.7 in the plane of a and b, and 101 along c.", "Carriers, in r²SCAN: a plasma energy of 4.12 eV, 0.24 states per eV per atom at the Fermi level, and a root mean square speed of 0.88 × 10⁶ m/s. The plasma energy is a root mean square over directions. It is 4.78 in the plane of a and b, and 2.31 along c. The density of states is averaged over much less than 0.1 eV, and a mean over that range differs from it.", "Scattering: λ = 0.52, and λ_tr = 0.59 with each collision counted by how much it turns the current. Half of λ_tr comes from phonons under 4.3 meV. The lifetime, by Drude's formula, is 8.14 fs.", "In μΩ cm, the resistivity is 1207 λ_tr over the square of the plasma energy in eV, times 0.99 for how fully 300 K excites the phonons, and times 0.85 for the rest: the current favours the states that scatter least, and the bands change within kT of the Fermi level. With only the temperature and the phonons' excitation changed, as in Ziman's formula, it rises by 0.339% per K at 300 K, and falls to 8.27 μΩ cm at 77 K, where that formula errs high. Half of the resistivity at 77 K comes from phonons under 4.1 meV.", "The mean free path, weighted by the current, is 8.81 nm. A square wire 8 nm wide along a, the best of three directions at right angles, would have 47.8 μΩ cm, if its walls scatter every electron diffusely. Wires in other directions may differ: in our two tests on cubic metals, they gave up to 7% more in NiAl, and about twice as much in ReO₃.", "By Drude's formula, the resistivity is scaled from the plasma energy on the Fermi surface's mesh to the converged one. The mean free path isn't scaled, and its change with the mesh isn't given. With an eighth of the points on the mesh for the Fermi surface, the resistivity comes out within 1%, and changes by up to 3% along single directions, and the wire's differs by 1%. The full mesh's density of states is within 3% of the converged one. These numbers are from the run at 12, 37 and 99 Å. At q = (0.5, 0, 0), q = (0.5, 0, 0.5), q = (0.5, 0.5, 0) and q = (0.5, 0.5, 0.5) in the reciprocal axes of the cell that is given, where a distortion would double the primitive cell, the phonons are merely interpolated, so an instability there could be missed. The usual correction of the interpolated phonons, from a finer mesh of k-points, couldn't be had, so they are interpolated plainly, which can put λ a fifth or more off."]}, "run_times": {"this_property": ["r²SCAN single point, 2 runs (10 atoms): 12 s (32 k-points) and 38 s (324 k-points) on 4 vCPUs (Intel Xeon).", "r²SCAN relaxation (10 atoms, 128 k-points, 2 steps): 9 s on 16 vCPUs (Intel Xeon).", "r²SCAN DFPT electron–phonon coupling with its ground state, Boltzmann resistivity and Eliashberg equations (10 atoms, 243 k-points, 9-point q-mesh, 4,608-point fine k- and q-mesh): 14 min on 60 vCPUs (Intel Xeon).", "r²SCAN DFPT electron–phonon coupling with its ground state, Boltzmann resistivity and Eliashberg equations, completed despite an imaginary phonon, 2 runs (10 atoms, 18-point q-mesh, 9,216-point fine k- and q-mesh): 14 min (144 k-points) and 21 min (486 k-points) on 60 vCPUs (Intel Xeon).", "Together these used 49 vCPU-hours."]}}